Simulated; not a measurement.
{"formula": "Y2IrPd3Ge4", "space_group": "P-4m2", "property": "Mössbauer parameters", "of": {"nucleus": "193Ir"}, "method": {"name": "r²SCAN", "program": "dft", "known_error": "These runs use's own PAW data, which differ from the ground state's."}, "notes": ["Spin–orbit coupling is left out, which can move the gradients at and beside Ir. In our tests it moved some heavy elements' by next to nothing, and Bi's in Bi₂Se₃ by over half."], "values": {"sites": {"Ir": {"isomer_shift_mm_per_s": -0.45, "quadrupole_splitting_mm_per_s": -1.54, "Vzz_1e21_V_per_m2": -9.97, "asymmetry": 0, "Vzz_axis": "along c"}}}, "structure": {"cell": {"a": 4.113, "c": 10.659}, "sites": [["Y", "2g", 0, 0.5, 0.2449], ["Ir", "1a", 0, 0, 0], ["Pd", "1b", 0.5, 0.5, 0], ["Pd", "2g", 0, 0.5, 0.6393], ["Ge", "1c", 0.5, 0.5, 0.5], ["Ge", "1d", 0, 0, 0.5], ["Ge", "2g", 0, 0.5, 0.8664]], "relaxed_in": "r²SCAN", "starting_structure": "a calculated one from the Alexandria database"}, "ground_state": {"method": "r²SCAN", "program": "dft", "energy_above_hull_meV_per_atom": 46, "magnetic_order": "none"}, "notes_on_the_results": {"notes": ["The parameters are for atoms at rest. Velocities are for the γ ray of 73 keV. The splitting has the sign of eQVzz, for the ground level's tabulated quadrupole moment Q of +751 mb (Stone, IAEA, INDC(NDS)-0833, 2021).", "By Löwdin's projections in the DFT code, Ir's d orbitals hold 8.09 electrons, and dxy + dx²−y² − (dxz + dyz)/2 − dz² is −0.06, with z along the axis of Vzz. These counts move charge from anions to cations, so they compare only between sites with like neighbours, and to about 0.03 electron. A positive imbalance makes Vzz more positive, but uneven p orbitals, which aren't counted, often outweigh it.", "The isomer shift is against Ir metal, from the density at the nucleus by a straight line that is fitted to the measured shifts of 7 sites. So few sites make the known error itself unsure, and five of them are complex ions, which we calculated in salts of our own choice.", "The remaining notes are on the crystal's structure and ground state.", "Another structure of this formula, one built by analogy with a form of La₂IrPd₃Ge₄, in space group P4mm, lies 18 meV per atom below the crystal."]}, "run_times": {"this_property": ["r²SCAN single point with electric field gradients (10 atoms, 2,250 k-points): 92 s on 4 vCPUs (Intel Xeon).", "r²SCAN single point with electric field gradients on a coarser k-mesh as a check (10 atoms, 968 k-points): 79 s on 4 vCPUs (Intel Xeon).", "r²SCAN single point (10 atoms, 486 k-points): 75 s on 4 vCPUs (Intel Xeon).", "Together these used 16 vCPU-minutes."]}}